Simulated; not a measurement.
{"defect": "interstitial H", "place": "5.0 Å into the β-Ga₂O₃ from interface 2, β-Ga₂O₃(-201) over amorphous Al₂O₃", "stack": "amorphous Al₂O₃ on β-Ga₂O₃(-201)", "series": ["interstitial H in a stack of amorphous Al₂O₃ on β-Ga₂O₃(-201), by its depth at interface 2, β-Ga₂O₃(-201) over amorphous Al₂O₃"], "model": "The clean cell has 270 atoms and is 10.6 × 10.6 Å in the plane. It repeats 14 Å of β-Ga₂O₃ and 11 Å of amorphous Al₂O₃, with no vacuum. The periodic stack has 14 Å of β-Ga₂O₃(-201), at its own lattice, and 11 Å of amorphous Al₂O₃, with two abrupt interfaces and no hydrogen. The glass was melted and quenched between the crystal's faces, with springs to keep the crystal whole, on the learned potential NEP89, and then annealed on the learned potential PET-MAD, while a restraint kept the layers from polarising along the normal. This one was chosen from 8 that r²SCAN relaxed, by their energies, gaps, built-in fields and odd coordinations. r²SCAN aged it by keeping whichever of 350 local disturbances lowered it, and relaxed its atoms and its period. It keeps a mean in-plane tension of 4 GPa, the interfaces' own included. It is one model of many possible local structures. The Al₂O₃ has partly ordered, following the crystal, with its O in five planes, so it is no true glass, though its band edges are taken as the glass's.", "method": "Plane-wave PAW DFT in our DFT code, with waves that fade out about a cutoff of 510 eV and end at 561, the one k-point (¼, ¼, ¼) and 0.01 eV of Gaussian smearing. The meta-GGA r²SCAN and the screened hybrid HSE06 each relaxed all the atoms, at a fixed lattice. The learned potential PET-MAD, which knows no charge, relaxed 70 starts near this site and proposed 30 forms. Rough neutral single points, and then the relaxed states' orbitals, suggested which charges could be stable with the Fermi level between about 0.0 and 4.4 eV on HSE06's scale below. No charge past ±4 was tried, nor past ±2 in a cell that differs from the clean one only by an O atom or an added H. r²SCAN relaxed the likeliest forms, and some that were built by rule, with the charge +1, 0 or −1. In each charge that it held, it also relaxed any new form among the lowest two that another learned potential found from those forms and 32 or more distortions. That search had two rounds, whose starts and forms are counted together, repeats included. The second had more and other distortions, and handed up to twice as many forms to r²SCAN. HSE06 relaxed the lowest of them and further starts, with the charge +1, 0 or −1. Each charge's lowest state was then solved again, in every functional, with a free spin and a search for lower electronic states. A charge counts only if it stays at the defect. Its periodic images are removed by this study's own solution of Komsa and Pasquarello's model, with a Gaussian charge and a fitted dipole between layers of calculated permittivity, lined up at the far atoms. As a check, HSE06 relaxed each state again in a cell of twice the area, without that search. A layer's band edges are calculated apart, in the same functional on a k-mesh, and lined up by the potential at its inner atoms. They are the bulk material's, and lack a thin layer's confinement, though a monolayer's are those of the lone sheet. A crystal's have r²SCAN's shift from spin–orbit coupling, which nothing else has, and a glass's lie in the tails of its bands. No energy has vibrations or temperature.", "known_errors": "Against 10 measured levels of dangling bonds at Si and SiC under SiO₂, HSE06 was 0.58 eV off on average (28% of the gap). That failed our check, as it did no better between like cases than predicting no change. On Si its +1/0 levels were on average 0.31 eV too low (28%), and its 0/−1 levels 0.13 eV too high (12%). On SiC those of a C adatom over a second-layer C, which may not be the measured centre, were 2.01 eV too high (62%). Against 46 measured levels of main-group defects in bulk crystals, placed in the middle of such stacks' channels, HSE06 gave a value for 43, and was 0.13 eV off on average (7% of the gap). That missed our marks, but beat predicting no change between like cases. Against 24 measured levels of transition metals placed likewise, HSE06 was 0.18 eV off on average (13% of the gap). That passed our check. Against 9 measured levels in insulators, which are less surely assigned, HSE06 gave a value for 7, and was 0.54 eV off on average (8% of the insulator's calculated gap), mostly too low. That missed our marks, but beat predicting no change between like cases. Against 36 measured valence offsets at insulators, HSE06 was 0.73 eV off on average (36% of their size), mostly too low. That missed our marks, but beat predicting no change between like cases. HSE06's isotropic hyperfine couplings were a median of 22% from 9 measured ones. That missed our marks, but beat predicting no change between like cases. This stack's HSE06 barrier for holes from β-Ga₂O₃ into amorphous Al₂O₃, as a mean over its interfaces, is 0.77 eV (14% of the latter layer's calculated gap) under the median of 3 laboratories' measurements, which span 0.8 eV. A 4×4 k-mesh moved r²SCAN's formation energies of seven defects by up to 0.03 eV (about 1%) in a stack on Si that is 12 Å wide, and a Si vacancy's by 0.18 eV (about 5%) in one of 11 Å. The search for forms had one round unless the method says two, and it can miss a lower one, above all in a glass. After one round, a harder search put some charge over 0.1 eV lower in r²SCAN in 18 of 70 random defects, by 0.55 eV on average (19% of those formation energies) and up to 1.3. After two, a third round did so in 8 of 50 others, by 0.47 eV on average (23% of those formation energies) and up to 1.0. A state with fewer than two unpaired electrons had our DFT code's light search for lower electronic states, and its standard one lowered none of 180 such states. In 139 defects, VASP's r²SCAN levels on the same structures differed by 0.02 eV on average (0.8% of the first layer's HSE06 gap).", "notes": ["In HSE06 the valence band of amorphous Al₂O₃ reaches into the gap of β-Ga₂O₃, to 0.70 eV, so a level or a Fermi level under that lies in that band.", "At a level outside the gap of β-Ga₂O₃, one of the two charges would in time give its carrier to those bands. It stays at the defect here, since this thin cell's gap is wider or its own atoms hold it."], "conventions": "Edges, levels and orbitals count from each functional's own valence edge of β-Ga₂O₃, where that layer comes nearest to the defect. A formation energy has the Fermi level there, and exchanges atoms with H₂ molecules. Atoms keep their numbers in the clean stack. The near atoms' places count from the defect's centre, with z across the layers. Each is at its periodic image nearest that, so a bond may cross the cell's edge. An IAO charge is an atom's charge in our DFT code's intrinsic atomic orbitals. A distortion includes any shift of whole layers against each other, which so small a cell can exaggerate.", "band_edges_eV": {"HSE06": {"β-Ga₂O₃": {"valence": 0.0, "conduction": 4.19}, "amorphous Al₂O₃": {"valence": 0.7, "conduction": 6.14}}, "HISS": {"β-Ga₂O₃": {"valence": 0.0, "conduction": 5.35}, "amorphous Al₂O₃": {"valence": 0.74, "conduction": 7.25}}, "TASK": {"β-Ga₂O₃": {"valence": 0.0, "conduction": 4.22}, "amorphous Al₂O₃": {"valence": 0.71, "conduction": 6.83}}, "r²SCAN": {"β-Ga₂O₃": {"valence": 0.0, "conduction": 3.02}, "amorphous Al₂O₃": {"valence": 0.66, "conduction": 5.03}}, "G₀W₀ from HSE06, in the bulk crystal, on HSE06's scale, with no like correction to the defect's levels": {"known_error": "G₀W₀'s edges aren't shown to be better than the hybrids'. It has no vertex terms or vibrations, its gap of Si is 1.41 eV, or 26% over the 1.12 measured at room temperature, and a start from r²SCAN made seven crystals' gaps 6 to 15% narrower.", "β-Ga₂O₃": {"valence": -1.09, "conduction": 4.38}}}, "lowest held charges as the Fermi level rises through the gap of β-Ga₂O₃": {"HSE06": ["+1"], "HISS": ["+1", "−1"], "TASK": ["+1", "−1"], "r²SCAN": ["+1"]}, "charge_transition_levels": [{"charges": "+1/−1", "eV": {"HSE06": 4.27, "HISS": 4.97, "TASK": 3.71, "r²SCAN": 3.34}, "against β-Ga₂O₃": {"over the conduction edge": ["HSE06", "r²SCAN"], "in the gap": ["HISS", "TASK"]}, "in_HSE06": {"both_charges_can_be_the_lowest": true, "mass_weighted_distortion_angstrom_root_u": 6.1, "note": "The two charges differ in their bonds, so the distortion and any relaxation energy include that rebonding, which may have a barrier.", "from the edges of β-Ga₂O₃, eV": {"over_valence": 4.27, "under_conduction": -0.07}, "from the edges of amorphous Al₂O₃, eV": {"over_valence": 3.57, "under_conduction": 1.87}, "eV in a cell of twice the area": 4.27}}], "charge_states": [{"charge": "+1", "formation_energy_eV": {"HSE06": -3.07, "HISS": -3.76, "r²SCAN": -2.14}, "in_HSE06": {"net_spin_moment_mu_B": 0, "atoms": [{"atom": "H271", "bonds_angstrom": {"O80": 0.984}, "iao_charge": 0.38}], "new_bonds_angstrom": {"O80–H271": 0.98}, "largest_move_of_a_host_atom_angstrom": {"within 5 Å": 0.24, "beyond": 0.05}, "included_correction_for_periodic_images_eV": 0.07, "near_atoms_angstrom": {"H271": [0.0, 0.0, 0.0], "O80": [0.52, -0.09, 0.83], "O108": [-0.9, -0.52, -1.44], "Ga24": [1.81, -1.34, 0.14], "Ga16": [-2.2, 0.64, -0.86], "Ga30": [-1.13, -0.59, 2.11], "O67": [-2.24, 0.69, 1.01], "O104": [1.2, 1.54, -1.81], "O116": [1.79, -1.3, -1.69], "Ga14": [0.54, -0.05, -2.79], "Ga29": [1.14, 1.64, 2.05], "Ga20": [0.1, 2.71, -0.94], "O71": [-1.67, -2.11, 1.04], "O61": [-0.05, 2.75, 0.94], "O95": [-1.63, 2.29, -1.41], "O90": [1.2, -2.9, 0.79], "O69": [-0.6, 1.17, 2.98]}}, "change of HSE06's formation energy in a cell of twice the area, eV": 0.02, "higher_forms_without_the_electronic_search": {"r²SCAN": [{"eV_higher": 0.13, "net_spin_moment_mu_B": 0, "new_bonds_angstrom": {"O71–H271": 0.98}}, {"eV_higher": 0.22, "net_spin_moment_mu_B": 0, "new_bonds_angstrom": {"Ga1–O252": 2.0, "Ga16–O139": 1.93, "Ga16–O147": 2.19, "O67–H271": 0.96}, "broken_bonds_angstrom": {"Ga16–O67": 3.35}}, {"eV_higher": 0.83, "net_spin_moment_mu_B": 0, "new_bonds_angstrom": {"O61–H271": 1.01}, "broken_bonds_angstrom": {"Ga35–O61": 2.64}}, {"eV_higher": 0.88, "net_spin_moment_mu_B": 0, "new_bonds_angstrom": {"O67–H271": 1.01}, "broken_bonds_angstrom": {"Ga32–O67": 2.65}}]}}, {"charge": "−1", "formation_energy_eV": {"HSE06": 5.46, "HISS": 6.19, "r²SCAN": 4.54}, "in_HSE06": {"net_spin_moment_mu_B": 0, "atoms": [{"atom": "H271", "bonds_angstrom": {"Ga20": 1.685, "Ga19": 1.688}, "bond_angles_degrees": [106.6], "iao_charge": -0.16}], "new_bonds_angstrom": {"Ga19–H271": 1.69, "Ga20–H271": 1.68}, "largest_move_of_a_host_atom_angstrom": {"within 5 Å": 0.23, "beyond": 0.07}, "localised_orbitals": [{"eV": 1.78, "spin": "both", "filling": 1.0, "share_on_the_near_atoms": 0.84, "largest_shares": {"H271": 0.34, "O72": 0.09, "O100": 0.08, "O104": 0.07}}], "included_correction_for_periodic_images_eV": 0.07, "near_atoms_angstrom": {"O80": [0.54, 0.03, 1.01], "O108": [-0.93, -0.57, -1.51], "Ga24": [1.65, -1.16, 0.18], "Ga30": [-1.04, -0.55, 2.01], "Ga16": [-2.11, 0.64, -0.83], "O67": [-2.25, 0.7, 1.03], "O104": [1.17, 1.52, -1.99], "O116": [1.77, -1.31, -1.68], "Ga29": [1.13, 1.57, 2.04], "Ga14": [0.51, -0.09, -2.78], "O71": [-1.65, -2.11, 1.03], "Ga20": [0.26, 2.75, -0.89], "O61": [-0.09, 2.8, 1.04], "O95": [-1.53, 2.29, -1.37], "O90": [1.19, -2.82, 0.79], "O69": [-0.63, 1.2, 3.05], "H271": [1.82, 3.13, -0.39], "Ga19": [2.17, 4.66, -1.01]}}, "change of HSE06's formation energy in a cell of twice the area, eV": 0.03, "higher_forms_without_the_electronic_search": {"HSE06": [{"eV_higher": 0.16, "net_spin_moment_mu_B": 0, "new_bonds_angstrom": {"Ga5–O104": 1.97, "Ga20–H271": 1.56}}], "r²SCAN": [{"eV_higher": 0.1, "net_spin_moment_mu_B": 0, "new_bonds_angstrom": {"Ga23–H271": 1.72, "Ga24–H271": 1.68}}, {"eV_higher": 0.16, "net_spin_moment_mu_B": 0, "new_bonds_angstrom": {"Ga5–O104": 1.97, "Ga20–H271": 1.56}}, {"eV_higher": 0.25, "net_spin_moment_mu_B": 0, "new_bonds_angstrom": {"Ga16–H271": 1.73, "Ga20–H271": 1.62, "O139–Al185": 2.08}}, {"eV_higher": 0.42, "net_spin_moment_mu_B": 0, "new_bonds_angstrom": {"Ga16–H271": 1.7, "Ga18–H271": 1.69}}, {"eV_higher": 0.52, "net_spin_moment_mu_B": 0, "new_bonds_angstrom": {"Ga24–H271": 1.65, "Ga25–H271": 1.68}}, {"eV_higher": 0.93, "net_spin_moment_mu_B": 0, "new_bonds_angstrom": {"Ga16–H271": 1.63, "Ga22–H271": 1.65}}, {"eV_higher": 1.51, "net_spin_moment_mu_B": 0, "new_bonds_angstrom": {"Ga31–H271": 1.51}, "broken_bonds_angstrom": {"Ga31–O61": 2.68, "Ga31–O67": 2.66}}]}}], "charges_tried_and_not_held": {"HSE06": {"0": "an electron lay in the stack's own empty states, wholly or in part"}, "r²SCAN": {"0": "an electron lay in the stack's own empty states, wholly or in part"}}, "agreement_of_the_functionals": {"formation_energies_of_one_sign": "2 of 2"}, "levels_in_a_second_code_eV": {"about": "Single points in VASP 6.6.1, at 600 eV in r²SCAN and 450 eV in HSE06, on the same structures, in the lowest of the spins tried and with no test of where the charge lies, with the same correction, and lined up with our DFT code's band edges by the middle of the clean cell's gap.", "r²SCAN": {"+1/−1": 3.31}}, "run_times": ["r²SCAN relaxation in our DFT code, 28 runs (270 to 271 atoms): 60 to 979 s each on 16 vCPUs (AMD EPYC, Intel Xeon).", "search of the defect's forms with the learned potential PET-MAD, 2 runs (271 atoms): 285 to 460 s each on 16 vCPUs (AMD EPYC).", "r²SCAN single point with a search for lower states in our DFT code, 4 runs (270 to 271 atoms): 108 to 191 s each on 16 vCPUs (AMD EPYC, Intel Xeon).", "r²SCAN rough single points on the proposed forms in our DFT code, 5 runs (271 atoms): 101 to 176 s each on 16 vCPUs (Intel Xeon, Intel Xeon 6975P-C).", "relaxations with a learned potential, and not DFT, 4 runs (271 atoms): 9 to 16 s each on one shared H100.", "HSE06 relaxation in our DFT code, 5 runs (270 to 271 atoms): 243 to 4,853 s each on 16 vCPUs (AMD EPYC, AMD EPYC 9755, Intel Xeon).", "HSE06 single point with a search for lower states in our DFT code, 3 runs (270 to 271 atoms): 558 to 746 s each on 32 vCPUs (AMD EPYC).", "HISS single point with a search for lower states in our DFT code, 3 runs (270 to 271 atoms): 734 to 1,620 s each on 32 vCPUs (AMD EPYC, Intel Xeon).", "TASK single point with a search for lower states in our DFT code, 3 runs (270 to 271 atoms): 107 to 266 s each on 16 vCPUs (AMD EPYC, Intel Xeon).", "HSE06 relaxation in our DFT code, 3 runs (540 to 541 atoms): 25 to 37 s each on one H100."]}